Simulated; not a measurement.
{"formula": "MgMoSn4", "space_group": "I4/mcm", "property": "orbital make-up of the electronic states", "method": {"name": "r²SCAN, with Löwdin's projections of the states", "program": "our DFT code", "known_error": "In our tests on 61 crystals, our DFT code and VASP agreed within 0.05 eV on a centre and 1 point on a share nine times in ten, but another choice of orbitals often changes a share by 10 to 60% of itself, and typically moves a centre by 0.1 eV, or by 0.3 for an early metal's d and 0.7 for a metal's p."}, "notes": ["Our DFT code projects the states on free atoms' orbitals, made orthogonal by Löwdin's method, and our own script averages over energy, so counts and shares are approximate.", "A shell's centre is the mean energy of the middle 80% of its filled states, over all its element's atoms, and its marks are the means around their 10% and 90% points. Its count includes its share of the bonds, so a formally empty shell has one too.", "Energies are from the Fermi level, and states are counted down to −17 eV. A shell may have gaps between its marks, so its centre is a mean and needn't be a level. Weight in a distant band can pull a mark far out, and the centre too.", "Densities of states are of both spins, and are converged to about 5%, except beside narrow peaks and in dips. Those at the Fermi level are averaged over about 0.1 eV, so beside a steep edge they take in its tail.", "The rest of the states lies in shells that aren't named, such as most elements' outer s, or in no orbital, as between the atoms. Most metals' empty p shells aren't projected on, so their neighbours' counts and shares take in part of that weight.", "These states are calculated without spin–orbit coupling, which would split Sn 5p.", "The remaining notes are on the crystal's structure and ground state.", "r²SCAN puts grey tin, the reference for Sn, about 0.1 eV per atom too far below white tin, the metal (against the real difference in Mehl et al., arXiv:2010.07168). So a metal's formation energy can be about 0.1 eV too high for each Sn atom, as our fit to measured intermetallics also finds, with a wide scatter. That changes its energy above the hull only where elemental Sn is a competing phase."], "structure": {"cell": {"a": 7.003, "c": 11.197}, "sites": [["Mg", "4c", 0, 0, 0], ["Mo", "4a", 0, 0, 0.25], ["Sn", "16l", 0.1541, 0.6541, 0.145]], "relaxed_in": "r²SCAN", "starting_structure": "a calculated one from the Alexandria database"}, "values": {"filled_shells": {"Mo 4d": {"electrons_per_atom": 5.7, "centre_eV": -1.62, "lower_mark_eV": -4.6, "upper_mark_eV": -0.3}, "Sn 5s": {"electrons_per_atom": 1.5, "centre_eV": -6.96, "lower_mark_eV": -10.0, "upper_mark_eV": -2.7}, "Sn 5p": {"electrons_per_atom": 2.7, "centre_eV": -2.89, "lower_mark_eV": -7.7, "upper_mark_eV": -0.6}}, "states_at_the_fermi_level_per_eV_per_atom": 0.74, "mean_states_per_eV_per_atom_in_ranges_from_the_fermi_level": {"−1.5 to 0 eV": 0.75, "−0.3 to 0 eV": 0.66, "0 to 0.3 eV": 0.59, "0 to 1.5 eV": 0.24}, "shares_at_the_fermi_level_percent": {"Sn 5p": 45, "Mo 4d": 44, "Sn 5s": 5, "the rest": 6}, "states_at_the_fermi_level_per_eV_per_atom_of_its_element": {"Mo 4d": 1.95, "Sn 5s": 0.055, "Sn 5p": 0.5}}, "ground_state": {"method": "r²SCAN", "program": "our DFT code", "energy_above_hull_meV_per_atom": 77, "magnetic_order": "none"}, "notes_on_the_results": {"notes": ["Within 1.5 eV of the Fermi level the density of states, per eV and atom and averaged over about 0.1 eV, is highest (0.98) at −0.95 eV. It stays above half of that from −2.48 to +0.23 eV, which reaches beyond those 1.5 eV. Within 1.5 eV of the Fermi level it is lowest (0.092) at +1.15 eV."]}, "run_times": {"this_property": ["Our DFT code, r²SCAN single point with density of states (12 atoms, 7×7×7 k-mesh, 12×12×12 k-mesh for the density of states): 31 s on 16 vCPUs (AMD EPYC)."]}}